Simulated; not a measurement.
{"formula": "VGe2", "space_group": "P6_222", "property": "shifts of the vibrations at Γ with pressure", "method": {"name": "harmonic modes at Γ, from force constants by displacements in r²SCAN, in cells with 2% less and more volume, with the shape and atoms relaxed, in the same magnetic order", "program": "The DFT code, with our own scripts for the modes and their slopes", "known_error": "In our only test on a metal, Sb, the slope was nearly twice the measured one, while in 14 insulators without moments, half of 62 measured slopes, all under 10 cm⁻¹ per GPa, were met within 0.4."}, "notes": ["A Grüneisen parameter is −d ln ν/d ln V, and a slope is that times the frequency over the bulk modulus, both at zero pressure and 0 K.", "In our tests, two codes' Grüneisen parameters differed by up to 0.15 for lines above 170 cm⁻¹, and mostly by up to 0.4 for those from 90 to 150, and none under 90 was compared. For a line near 90 cm⁻¹ that pressure softens fast, they were −5.9 and −4.4.", "The k-points can move a metal's low modes far: in our tests a denser mesh raised one by half in one metal, and made a large imaginary one real in another."], "caution": "Some of these results are doubtful; see the notes after them.", "values": {"highest_mode_slope_cm-1_per_GPa": 3.5, "highest_mode_gruneisen_parameter": 1.76, "least_gruneisen_parameter_of_modes_from_50_cm-1": 0.6, "modes": [{"frequency_cm-1": 115, "symmetry": "B2", "allowed_in": "neither Raman nor infrared", "gruneisen_parameter": 0.6, "slope_cm-1_per_GPa": 0.5, "kinetic_energy_and_motion": "Ge 85%, V 15%"}, {"frequency_cm-1": 130, "symmetry": "E1", "allowed_in": "Raman and infrared", "gruneisen_parameter": 1.7, "slope_cm-1_per_GPa": 1.6, "kinetic_energy_and_motion": "Ge 92%"}, {"frequency_cm-1": 136, "symmetry": "B1", "allowed_in": "neither Raman nor infrared", "gruneisen_parameter": 2.2, "slope_cm-1_per_GPa": 2.1, "kinetic_energy_and_motion": "Ge 99%"}, {"frequency_cm-1": 155, "symmetry": "E2", "allowed_in": "Raman", "gruneisen_parameter": 2.1, "slope_cm-1_per_GPa": 2.3, "kinetic_energy_and_motion": "Ge 91%; stretches Ge–Ge"}, {"frequency_cm-1": 159, "symmetry": "E1", "allowed_in": "Raman and infrared", "gruneisen_parameter": 1.5, "slope_cm-1_per_GPa": 1.6, "kinetic_energy_and_motion": "Ge 87%"}, {"frequency_cm-1": 163, "symmetry": "A2", "allowed_in": "infrared", "gruneisen_parameter": 2.0, "slope_cm-1_per_GPa": 2.3, "kinetic_energy_and_motion": "Ge 86%; stretches Ge–Ge"}, {"frequency_cm-1": 207, "symmetry": "B1", "allowed_in": "neither Raman nor infrared", "gruneisen_parameter": 1.61, "slope_cm-1_per_GPa": 2.3, "kinetic_energy_and_motion": "Ge 68%, V 32%; stretches Ge–Ge"}, {"frequency_cm-1": 209, "symmetry": "B2", "allowed_in": "neither Raman nor infrared", "gruneisen_parameter": 2.61, "slope_cm-1_per_GPa": 3.8, "kinetic_energy_and_motion": "V 85%, Ge 15%; stretches V–Ge"}, {"frequency_cm-1": 211, "symmetry": "E2", "allowed_in": "Raman", "gruneisen_parameter": 1.69, "slope_cm-1_per_GPa": 2.5, "kinetic_energy_and_motion": "Ge 86%; stretches Ge–Ge and V–Ge"}, {"frequency_cm-1": 222, "symmetry": "A1", "allowed_in": "Raman", "gruneisen_parameter": 1.83, "slope_cm-1_per_GPa": 2.8, "kinetic_energy_and_motion": "Ge 100%; stretches Ge–Ge"}, {"frequency_cm-1": 233, "symmetry": "E1", "allowed_in": "Raman and infrared", "gruneisen_parameter": 2.02, "slope_cm-1_per_GPa": 3.3, "kinetic_energy_and_motion": "V 89%; stretches V–Ge"}, {"frequency_cm-1": 241, "symmetry": "E1", "allowed_in": "Raman and infrared", "gruneisen_parameter": 2.17, "slope_cm-1_per_GPa": 3.6, "kinetic_energy_and_motion": "V 63%, Ge 37%; stretches V–Ge"}, {"frequency_cm-1": 253, "symmetry": "E2", "allowed_in": "Raman", "gruneisen_parameter": 1.61, "slope_cm-1_per_GPa": 2.8, "kinetic_energy_and_motion": "Ge 100%; stretches Ge–Ge"}, {"frequency_cm-1": 267, "symmetry": "E2", "allowed_in": "Raman", "gruneisen_parameter": 1.92, "slope_cm-1_per_GPa": 3.6, "kinetic_energy_and_motion": "V 76%, Ge 24%; stretches V–Ge"}, {"frequency_cm-1": 279, "symmetry": "B1", "allowed_in": "neither Raman nor infrared", "gruneisen_parameter": 1.98, "slope_cm-1_per_GPa": 3.9, "kinetic_energy_and_motion": "V 67%, Ge 33%; stretches V–Ge"}, {"frequency_cm-1": 281, "symmetry": "A2", "allowed_in": "infrared", "gruneisen_parameter": 1.76, "slope_cm-1_per_GPa": 3.5, "kinetic_energy_and_motion": "V 60%, Ge 40%; stretches V–Ge"}], "bulk_modulus_GPa": 143, "percent_change_of_axes_for_1_percent_of_volume": {"a": 0.37, "c": 0.27}}, "structure": {"cell": {"a": 4.775, "c": 6.582}, "sites": [["V", "3c", 0.5, 0, 0], ["Ge", "6i", 0.1662, 0.3324, 0]], "relaxed_in": "r²SCAN", "starting_structure": "a calculated one from the Materials Project"}, "ground_state": {"method": "r²SCAN", "program": "dft", "energy_above_hull_meV_per_atom": 95, "magnetic_order": "ferromagnetic"}, "notes_on_the_results": {"notes": ["If it's really a metal, free electrons largely hide the infrared lines.", "A separate calculation of its harmonic spectrum, by frozen waves, found no imaginary mode at its own wavevectors.", "The remaining notes are on the crystal's structure and ground state.", "Learned potentials relaxed some other structures of this formula and put them higher, and DFT didn't calculate them, so one may still be lower.", "DFT often gives a metal weak moments that the real one lacks, so this one's may not be real."]}, "run_times": {"this_property": ["r²SCAN relaxation in a fixed cell, 5 runs (9 atoms, 968 k-points, spin-polarised): from 19 s (1 step) to 46 s (3 steps) on 16 vCPUs (AMD EPYC), summing to 2.3 min.", "r²SCAN finite-difference Γ-point phonons with their ground state, 3 runs (9 atoms, 968 k-points, spin-polarised): 9.1 to 11 min each on 16 vCPUs (AMD EPYC), summing to 29 min.", "Together these used 8.4 vCPU-hours."]}}